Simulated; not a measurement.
{"formula": "AgHgS", "space_group": "C2/m", "property": "electric field gradients and quadrupole couplings", "method": {"name": "r²SCAN+rVV10", "program": "dft", "known_error": "These runs use's own PAW data, which differ from the ground state's."}, "notes": ["The gradients are for atoms at rest. Vzz is the tensor's principal value of largest size. A coupling is the size of eQVzz/h, for the isotope's tabulated quadrupole moment Q (Stone, IAEA, INDC(NDS)-0833, 2021).", "Spin–orbit coupling is left out, which can move the gradients at and beside Hg. In our tests it moved some heavy elements' by next to nothing, and Bi's in Bi₂Se₃ by over half.", "We haven't compared a gradient at Hg with measurement, so the known error doesn't cover it.", "The remaining notes are on the crystal's structure and ground state.", "r²SCAN+rVV10 puts Cu's and Ag's filled d levels too high, so such a compound's gap is typically 0.6 to 1.1 eV too narrow, and can close."], "values": {"sites": {"Ag": {"Vzz_1e21_V_per_m2": -19.9, "asymmetry": 0.07}, "Hg": {"Vzz_1e21_V_per_m2": -66.8, "asymmetry": 0.04, "Vzz_axis": "along its bonds to Hg and S", "isotope": "201Hg", "quadrupole_coupling_size_MHz": 625, "highest_NQR_line_MHz": 313}, "S": {"Vzz_1e21_V_per_m2": 5.81, "asymmetry": 0.38, "isotope": "33S", "quadrupole_coupling_size_MHz": 9.75, "highest_NQR_line_MHz": 4.99}}}, "structure": {"cell": {"a": 6.096, "b": 6.064, "c": 7.827, "beta": 107.19}, "sites": [["Ag", "4e", 0.25, 0.25, 0], ["Hg", "4i", 0.138, 0, 0.4019], ["S", "4i", 0.4214, 0, 0.2381]], "relaxed_in": "r²SCAN+rVV10", "starting_structure": "a calculated one from the Alexandria database"}, "ground_state": {"method": "r²SCAN+rVV10", "program": "dft", "energy_above_hull_meV_per_atom": 24, "magnetic_order": "none"}, "run_times": {"this_property": ["r²SCAN+rVV10 single point with electric field gradients (6 atoms, 288 k-points): 26 s on 4 vCPUs (Intel Xeon)."]}}